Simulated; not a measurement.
{"reaction": "B(nPr)Cl2 → BHCl2 + propene", "what": "β-Hydride elimination from nPr in dichloro(propyl)borane, in the gas", "ligands": {"nPr": "propyl"}, "about": "Each species is calculated as one uncharged molecule in vacuum, in its lowest form found, whatever its form in a real solid, liquid or vapour. Molecules are chosen to fill series, and some have never been made.", "series": ["β-Hydride elimination from nPr in M(nPr)Cl2, in the gas", "β-Hydride elimination from X in BCl2X, in the gas", "β-Hydride elimination from nPr in B(nPr)Z2, in the gas"], "method": {"program": "The DFT code, in Gaussian basis sets, with all electrons and scalar relativity (X2C).", "structures": "Shapes, conformers and spins were searched with the learned potential OrbMol-v2. The lowest few of each spin were then relaxed in PBE0-D3(BJ), which also gave the harmonic vibrations. That used x2c-TZVPPall on C and H, and the energies' basis on other atoms.", "energies": "Single points on those structures, each with a search for lower electronic states, in x2c-TZVPPall (quadruple zeta from K on) with added diffuse functions, and with no counterpoise correction. Open shells are unrestricted, and so is a singlet where that lowers it. Each species has the spin that is lowest in ωB97M-V, which is the main method. ωB97M(2) is a double hybrid.", "CCSD(T)": "On restricted Hartree–Fock orbitals, in x2c-TZVPPall, plus MP2's change on going to x2c-QZVPPall with added diffuse functions. Hf to Hg instead have cc-pwCVTZ-PP and cc-pwCVQZ-PP, with core potentials. The valence is correlated, with any shells just under it, and the rest is frozen. It isn't extrapolated to a complete basis.", "thermal_terms": "An ideal gas at 1 bar, of rigid rotors with PBE0-D3(BJ)'s unscaled harmonic vibrations. The entropy of modes under about 100 cm⁻¹ is damped by Grimme's formula. Only one conformer counts, so entropies and free energies of floppy molecules are rough. All the methods share these terms, and the spin–orbit shift.", "charges_and_bond_orders": "Intrinsic charges and spin populations come from the DFT code's own form of intrinsic atomic orbitals, and bond orders are Wiberg–Mayer indices in similar orbitals.", "spin_orbit_coupling": "Only degenerate radicals' first-order lowering is counted, from their PBE0 orbitals, or for a free atom from the DFT code's built-in PBE atom."}, "check_against_measurements": "This kind of step is unchecked, as the check had no such case. On 16 measured enthalpies of reductive elimination (of H2, CH4, SiH4 or a halogen, mostly from groups 13 and 14), ωB97M-V is off by a mean of 11 kJ/mol (3.7%), and passes the marks that were set beforehand.", "check_of_the_search": "Of 139 random reactions that were searched again, with 2.5 times the effort and other random starts, 0 of 263 species and 2 of 32 saddles came out over 4 kJ/mol lower. The largest fall in a barrier was 41 kJ/mol (13%). The reaction enthalpies moved by a mean of 0.1 kJ/mol (0.04%). That leaves out 1 whose repeat hadn't ended.", "products_less_reactants": {"enthalpy_at_298_K_kJ_per_mol": {"ωB97M-V": 134.7, "PBE0-D3(BJ)": 145.9, "r²SCAN-D4": 137.7, "ωB97M(2)": 135.1, "CCSD(T)": 129.3}, "agreement": "The 5 values agree on its sign. They span 17 kJ/mol, or 12% of ωB97M-V's.", "its_parts_kJ_per_mol": {"ωB97M-V electronic energy": 147.9, "spin–orbit shift": 0.0, "PBE0-D3(BJ) zero-point energy": -15.1, "heating to 298 K": 1.9}, "PBE0-D3(BJ)_entropy_at_298_K_J_per_mol_K": 164, "ωB97M-V_Gibbs_energy_at_1_bar_kJ_per_mol": {"298 K": 86, "500 K": 51, "700 K": 17}, "D3(BJ)_dispersion's_part_of_PBE0's_value_kJ_per_mol": 10.1}, "barrier": {"path": "One step, in the reactant's spin, in which a hydrogen moves from the ligand's β carbon to the centre, through a four-membered ring. No other mechanism was searched, and one may be faster.", "search": "It's the lowest found in 16 tries with the learned potential OrbMol-v2, refined in PBE0-D3(BJ). Only the potential's own saddle, which lies close by, was followed downhill to both sides.", "check_against_measurements": "A check on 9 measured activation energies (of β-hydride elimination from alkyls of B, Al and Ga, and of the decay of SiH4, Si2H6 and GeH4) missed its marks, as only 5 gave a saddle in PBE0. With ωB97M-V added for such saddles, 9 of the same cases give one, and ωB97M-V is off by a mean of 10 kJ/mol (6.3%), and most on Si2H6, whose saddle lies under its products. Its changes between like molecules are 83% off, and too few are clear for a verdict.", "from_the_separate_reactants_to_the_saddle_without_tunnelling": {"enthalpy_at_298_K_kJ_per_mol": {"ωB97M-V": 155.6, "PBE0-D3(BJ)": 151.5, "r²SCAN-D4": 150.7, "ωB97M(2)": 160.8, "CCSD(T)": 162.3}, "agreement": "The 5 values agree on its sign. They span 12 kJ/mol, or 7% of ωB97M-V's.", "its_parts_kJ_per_mol": {"ωB97M-V electronic energy": 164.0, "spin–orbit shift": 0.0, "PBE0-D3(BJ) zero-point energy": -6.5, "heating to 298 K": -1.9}, "PBE0-D3(BJ)_entropy_at_298_K_J_per_mol_K": -11, "ωB97M-V_Gibbs_energy_at_1_bar_kJ_per_mol": {"298 K": 159, "500 K": 160, "700 K": 161}, "D3(BJ)_dispersion's_part_of_PBE0's_value_kJ_per_mol": -3.2}, "saddle_in_PBE0-D3(BJ)": {"imaginary_wavenumber_cm⁻¹": 330, "breaking": [{"bond": "C–H", "length_Å": 1.833, "order": 0.12}, {"bond": "B–C", "length_Å": 1.772, "order": 0.6}], "forming": [{"bond": "B–H", "length_Å": 1.224, "order": 0.77}], "moving_hydrogen's_intrinsic_charge_e": 0.09, "centre's_intrinsic_charge_e": -0.03, "atoms_Å": "B 0.000 0.000 0.000; C 2.361 0.763 1.424; C 1.863 -0.192 0.400; C 1.032 -1.261 0.695; H 3.293 0.354 1.827; H 2.573 1.744 1.003; H 1.650 0.863 2.243; H 2.350 -0.178 -0.570; H 0.653 0.989 -0.308; H 0.984 -2.106 0.023; H 0.724 -1.421 1.719; Cl -0.694 -0.662 -1.549; Cl -1.162 0.528 1.304"}}, "rates": {"method": "Transition-state theory for this one path, with no tunnelling or recrossing. It's capped where the step or its reverse would outrun the collisions of hard spheres 5 Å across. It's the forward rate alone, in the high-pressure limit, so a small molecule at a reactor's pressure can be far slower, and a surface far faster. The rates aren't checked against measurements, and an error of 10 kJ/mol changes one 8-fold at 300 °C. The methods share their entropies, whose error can be tenfold too, and isn't in the spread.", "200 °C": {"log10_of_the_rate_per_s": {"ωB97M-V": -4.7, "PBE0-D3(BJ)": -4.2, "r²SCAN-D4": -4.1, "ωB97M(2)": -5.3, "CCSD(T)": -5.4}, "spread_across_methods_in_powers_of_ten": 1.3, "in_ωB97M-V": {"set_by": "the saddle", "ΔH_kJ_per_mol": 155, "log10_of_the_prefactor_of_exp(−ΔH/RT)_per_s": 12.4}}, "300 °C": {"log10_of_the_rate_per_s": {"ωB97M-V": -1.6, "PBE0-D3(BJ)": -1.2, "r²SCAN-D4": -1.1, "ωB97M(2)": -2.0, "CCSD(T)": -2.2}, "spread_across_methods_in_powers_of_ten": 1.1, "in_ωB97M-V": {"set_by": "the saddle", "ΔH_kJ_per_mol": 155, "log10_of_the_prefactor_of_exp(−ΔH/RT)_per_s": 12.5}}, "400 °C": {"log10_of_the_rate_per_s": {"ωB97M-V": 0.6, "PBE0-D3(BJ)": 1.0, "r²SCAN-D4": 1.0, "ωB97M(2)": 0.2, "CCSD(T)": 0.1}, "spread_across_methods_in_powers_of_ten": 0.9, "in_ωB97M-V": {"set_by": "the saddle", "ΔH_kJ_per_mol": 154, "log10_of_the_prefactor_of_exp(−ΔH/RT)_per_s": 12.6}}}, "species": [{"species": "B(nPr)Cl2", "name": "dichloro(propyl)borane", "formula": "C3H7BCl2", "spin": "singlet", "starts_relaxed": {"by the learned potential": 32, "by DFT, until clearly higher": 3}, "in_PBE0-D3(BJ)": {"bonds_to_the_centre": [{"ligand": "nPr", "count": 1, "distances_Å": {"B–C": 1.555}, "bond_order": 1.02, "relaxed_force_constant_N_per_m": 385, "ligand's_intrinsic_charge_e": -0.09}, {"ligand": "Cl", "count": 2, "distances_Å": {"B–Cl": 1.754}, "bond_order": 1.21, "relaxed_force_constant_N_per_m": 336, "ligand's_intrinsic_charge_e": -0.08}], "angles_degrees": {"C–B–Cl": [120, 123], "Cl–B–Cl": [117]}, "centre's_charge_e": {"intrinsic": 0.24, "Bader": 2.02}, "dipole_moment_D": 1.55, "highest_filled_level_eV": -8.83, "orbital_gap_eV": 7.6, "zero_point_energy_kJ_per_mol": 263.5, "entropy_at_298_K_J_per_mol_K": 369, "strongest_harmonic_infrared_bands_[cm⁻¹,km/mol]": [[900, 93], [937, 190], [1081, 108], [1292, 50], [3118, 74]], "atoms_Å": "B 0.000 0.000 0.000; C -0.562 -2.705 2.849; C 0.100 -2.065 1.641; C -0.575 -0.765 1.226; H -1.611 -2.935 2.646; H -0.534 -2.036 3.713; H -0.066 -3.635 3.131; H 1.155 -1.875 1.855; H 0.091 -2.764 0.800; H -0.586 -0.055 2.064; H -1.641 -0.935 1.021; Cl -0.743 1.500 -0.522; Cl 1.383 -0.573 -0.906"}}, {"species": "BHCl2", "name": "dichloroborane", "formula": "HBCl2", "spin": "singlet", "starts_relaxed": {"by the learned potential": 16, "by DFT, until clearly higher": 3}, "in_PBE0-D3(BJ)": {"bonds_to_the_centre": [{"ligand": "H", "count": 1, "distances_Å": {"B–H": 1.186}, "bond_order": 0.95, "relaxed_force_constant_N_per_m": 395, "ligand's_intrinsic_charge_e": 0.03}, {"ligand": "Cl", "count": 2, "distances_Å": {"B–Cl": 1.734}, "bond_order": 1.27, "relaxed_force_constant_N_per_m": 369, "ligand's_intrinsic_charge_e": -0.05}], "angles_degrees": {"Cl–B–Cl": [121], "Cl–B–H": [120]}, "centre's_charge_e": {"intrinsic": 0.07, "Bader": 2.01}, "dipole_moment_D": 0.47, "highest_filled_level_eV": -9.27, "orbital_gap_eV": 7.47, "zero_point_energy_kJ_per_mol": 39.0, "entropy_at_298_K_J_per_mol_K": 268, "strongest_harmonic_infrared_bands_[cm⁻¹,km/mol]": [[745, 27], [783, 9], [911, 177], [1095, 256], [2697, 69]], "atoms_Å": "B 0.000 0.000 0.000; H -0.209 -0.085 -1.164; Cl 1.224 1.085 0.574; Cl -0.923 -0.961 1.110"}}, {"species": "propene", "name": "propene", "formula": "C3H6", "smiles": "C=CC", "spin": "singlet"}], "run_times": ["search over shapes, conformers and spins, with the learned potential OrbMol-v2, 3 runs (4 to 13 atoms): 18 to 62 s each on 4 vCPUs (AMD EPYC).", "PBE0-D3(BJ) relaxations and vibrations, in the DFT code, 3 runs (4 to 13 atoms): 12 to 180 s each on 4 vCPUs (AMD EPYC).", "single points in four functionals, with PBE0's charges and bond orders, in the DFT code, 4 runs (4 to 13 atoms): 21 to 68 s each on 4 vCPUs (AMD EPYC).", "CCSD(T) in a triple-zeta basis, and MP2 in a quadruple-zeta one, in the DFT code, 2 runs (13 atoms): 50 to 55 s each on 16 vCPUs (AMD EPYC).", "CCSD(T) in a triple-zeta basis, and MP2 in a quadruple-zeta one, in the DFT code (4 atoms): 15 s on 4 vCPUs (AMD EPYC).", "CCSD(T) in a triple-zeta basis, and MP2 in a quadruple-zeta one, in the DFT code (9 atoms): 7 s on 8 vCPUs (AMD EPYC).", "search for the saddle point, with the learned potential OrbMol-v2 (13 atoms): 132 s on 4 vCPUs (AMD EPYC).", "PBE0-D3(BJ) saddle search and vibrations, in the DFT code (13 atoms): 77 s on 4 vCPUs (AMD EPYC)."]}